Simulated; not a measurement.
{"material": "monolayer MoSSe (S side down) on RuO₂(110)", "family": "contacts to monolayer semiconductors", "design": {"channel": "S-down-MoSSe", "contact": "RuO2", "face": null}, "system": "monolayer MoSSe (S side down) on RuO₂(110)", "channel": "MoSSe (S side down)", "contact": "RuO₂", "contact_structure": "rutile", "contact_face": "(110)", "method": "One unstrained sheet on a slab of the contact, relaxed in r²SCAN+rVV10 by our DFT code, with 0.1 eV of Gaussian smearing, from a structure that the learned potential PET-MAD had chosen and relaxed. The free sheet's HSE06 band edges, with spin–orbit shifts from r²SCAN in VASP, are placed by the electrostatic potential at the sheet's innermost atoms. The values are the cells' weighted mean.", "check_against_measurements": {"summary": "Against published spectra of 18 monolayers on clean conductors (such as those of Bruix et al.), hole barriers were 0.20 eV off (root mean square, and 0.64 at worst), and the change from one channel to another 0.13 eV off, while three monolayer transistors' electron barriers (Xing et al. and Liu et al.) were 0.16 to 0.63 eV under the calculated ones. The change from one contact to another is much less sure: in those spectra it was 0.23 eV off, no better than predicting no change (0.20), and in devices, mostly of thicker flakes that were calculated as one sheet, it was 0.34 eV off against 0.42, a gain that rests on one laboratory's series, with only 5 of 14 large calculated changes measured at half their size or more. One more measured contact gave no result, as its relaxation didn't settle. A later comparison, with one spectrum each of MoSSe, WSSe, PtTe₂, phosphorene, arsenene and PbI₂ (such as that of Sakano et al.), was worse: their hole barriers were 0.38 eV off (0.73 for phosphorene), and a change of channel 0.41 eV, against 0.73 for predicting none. Beyond those, only the dichalcogenides of Mo and W, PtSe₂, InSe and GaSe were compared. The other properties, the metallic compounds and most of the other contacts weren't.", "properties": {"electron barrier": {"bar": "missed, with an error of 0.23 eV in a change of contact in spectra, against 0.20 for predicting no change, though it met the bar in devices and, over all the spectra, for a change of channel", "least_change_taken_as_resolved": "0.45 eV"}, "hole barrier": {"bar": "missed, with an error of 0.23 eV in a change of contact in spectra, against 0.20 for predicting no change, though it met the bar in devices and, over all the spectra, for a change of channel", "least_change_taken_as_resolved": "0.45 eV"}}, "failed": {"a barrier's change between two contacts, against spectra": "an error in a change of 0.23 eV, against a bar of 0.40 and 0.20 for predicting no change, though it beat that against devices"}}, "limits": "This is an ideal, clean and static contact to an undoped sheet, unlike a metal that is evaporated straight onto one. The free sheet's edges are moved rigidly, which leaves out the contact's screening of the gap and the mixing of their states. Barriers read from transistors can be far lower. Only pure Fe, Co and Ni have spin, and no charge density wave is looked for, though a contact's free top layer can relax into one. The sheet can shift one thin slab's work function by up to about 0.3 eV.", "notes": ["its edges are moved with the potential at its middle, so once carriers enter a band that lies on one side, the barriers can be off by about 0.3 eV"], "definitions": "The electron barrier is the sheet's conduction edge less the Fermi level, and the hole barrier the Fermi level less its valence edge. The spacing is between the two facing planes of atoms. The work of separation parts the two without letting either relax.", "free_sheet": {"structure": "Janus 2H", "lattice_A": [3.237, 3.237], "ionisation_energy_eV": 6.376, "electron_affinity_eV": 4.429}, "values": {"electron_barrier_eV": 1.009, "hole_barrier_eV": 0.938, "work_function_of_slab_underside_eV": 5.458, "vacuum_level_change_on_adding_sheet_eV": -0.758, "rigid_work_of_separation_J_per_m2": 0.414, "spacing_between_outer_planes_A": 2.345}, "cells": [{"contact_thickness": "9 planes", "contact_strains": [0.0327, -0.04], "area_A2": 136.09, "weight": 0.5, "values": {"electron_barrier_eV": 1.064, "hole_barrier_eV": 0.883, "work_function_of_slab_underside_eV": 5.45, "vacuum_level_change_on_adding_sheet_eV": -0.695, "rigid_work_of_separation_J_per_m2": 0.408, "spacing_between_outer_planes_A": 2.343}, "largest_force_eV_per_A": 0.025, "structure_from_learned_potential": {"cell_A": [[-1.618, 8.409, 0.0], [-16.183, 0.0, 0.0], [0.0, 0.0, 28.347]], "symbols": ["Mo", "S", "Se", "Mo", "S", "Se", "Mo", "S", "Se", "Mo", "S", "Se", "Mo", "S", "Se", "Mo", "S", "Se", "Mo", "S", "Se", "Mo", "S", "Se", "Mo", "S", "Se", "Mo", "S", "Se", "Mo", "S", "Se", "Mo", "S", "Se", "Mo", "S", "Se", "Mo", "S", "Se", "Mo", "S", "Se", "O", "O", "O", "O", "O", "O", "O", "O", "O", "O", "O", "O", "O", "O", "O", "O", "O", "O", "O", "O", "O", "Ru", "Ru", "Ru", "Ru", "Ru", "Ru", "Ru", "Ru", "Ru", "Ru", "Ru", "Ru", "Ru", "Ru", "O", "O", "O", "O", "O", "O", "O", "O", "O", "O", "O", "O", "O", "O", "O", "O", "O", "O", "O", "O", "O", "O", "O", "O", "O", "O", "O", "O", "Ru", "Ru", "Ru", "Ru", "Ru", "Ru", "Ru", "Ru", "Ru", "Ru", "Ru", "Ru", "Ru", "Ru", "O", "O", "O", "O", "O", "O", "O", "O", "O", "O", "O", "O", "O", "O", "O", "O", "O", "O", "O", "O", "O", "O", "O", "O", "O", "O", "O", "O", "Ru", "Ru", "Ru", "Ru", "Ru", "Ru", "Ru", "Ru", "Ru", "Ru", "Ru", "Ru", "Ru", "Ru", "O", "O", "O", "O", "O", "O", "O"], "positions_A": [[-12.721, 0.687, 19.606], [-12.704, 2.564, 18.094], [-12.737, 2.555, 21.29], [-14.348, 3.491, 19.596], [-14.346, 5.365, 18.071], [-14.345, 5.357, 21.281], [-15.967, 6.289, 19.604], [-15.963, 8.166, 18.084], [-15.963, 8.161, 21.286], [-9.489, 0.69, 19.621], [-9.476, 2.563, 18.087], [-9.495, 2.549, 21.318], [-11.098, 3.489, 19.629], [-11.077, 5.365, 18.126], [-11.125, 5.359, 21.311], [-12.726, 6.297, 19.602], [-12.716, 8.171, 18.07], [-12.731, 8.159, 21.292], [-6.242, 0.676, 19.67], [-6.246, 2.541, 18.162], [-6.257, 2.556, 21.342], [-7.874, 3.489, 19.644], [-7.866, 5.357, 18.106], [-7.871, 5.35, 21.342], [-9.478, 6.288, 19.656], [-9.463, 8.157, 18.15], [-9.504, 8.163, 21.332], [-3.026, 0.685, 19.644], [-3.029, 2.542, 18.101], [-3.001, 2.55, 21.33], [-4.628, 3.477, 19.663], [-4.65, 5.344, 18.152], [-4.628, 5.36, 21.334], [-6.26, 6.292, 19.654], [-6.256, 8.154, 18.112], [-6.242, 8.156, 21.347], [0.212, 0.688, 19.61], [0.198, 2.558, 18.088], [0.225, 2.557, 21.288], [-1.408, 3.484, 19.621], [-1.412, 5.349, 18.087], [-1.389, 5.354, 21.303], [-3.018, 6.289, 19.637], [-3.047, 8.158, 18.12], [-3.008, 8.164, 21.31], [-14.334, 2.396, 15.714], [-7.18, 1.209, 15.711], [-12.495, 4.801, 15.715], [0.01, -0.004, 15.708], [-5.32, 3.614, 15.706], [-10.65, 7.209, 15.714], [-3.46, 6.009, 15.704], [-0.745, 2.278, 14.602], [-9.761, 1.069, 14.586], [-15.08, 4.674, 14.599], [-4.212, 8.288, 14.6], [-7.91, 3.477, 14.587], [-13.23, 7.073, 14.589], [-6.06, 5.885, 14.593], [-13.594, 0.123, 14.599], [-8.05, 7.336, 14.6], [-11.745, 2.523, 14.604], [-17.064, 6.136, 14.591], [-4.583, 1.334, 14.594], [-9.897, 4.928, 14.604], [-2.732, 3.737, 14.588], [-15.261, 1.202, 14.593], [-8.099, -0.0, 14.586], [-13.414, 3.601, 14.594], [-2.546, 7.212, 14.586], [-6.249, 2.406, 14.584], [-11.566, 6.004, 14.59], [-4.397, 4.81, 14.582], [-0.816, 4.208, 14.446], [-9.826, 2.997, 14.451], [-15.147, 6.603, 14.445], [-2.665, 1.809, 14.452], [-7.978, 5.406, 14.454], [-11.677, 0.593, 14.45], [-6.132, 7.814, 14.453], [-14.334, 2.403, 13.276], [-7.167, 1.201, 13.276], [-12.484, 4.805, 13.276], [0.0, 0.0, 13.276], [-5.317, 3.604, 13.276], [-10.635, 7.208, 13.276], [-3.468, 6.006, 13.276], [-11.675, 0.601, 12.582], [-6.126, 7.808, 12.582], [-9.826, 3.003, 12.582], [-15.143, 6.607, 12.582], [-2.659, 1.802, 12.582], [-7.976, 5.406, 12.582], [-0.809, 4.204, 12.582], [-14.224, 0.5, 11.329], [-8.675, 7.708, 11.329], [-12.374, 2.903, 11.329], [-1.508, 6.506, 11.329], [-5.208, 1.701, 11.329], [-10.525, 5.305, 11.329], [-3.358, 4.104, 11.329], [-12.594, 6.708, 11.329], [-5.427, 5.506, 11.329], [-9.126, 0.701, 11.329], [-14.444, 4.305, 11.329], [-3.578, 7.909, 11.329], [-7.277, 3.104, 11.329], [-16.293, 1.902, 11.329], [-14.218, 7.808, 11.328], [-7.051, 6.607, 11.328], [-10.75, 1.802, 11.328], [-16.068, 5.406, 11.328], [-3.583, 0.601, 11.328], [-8.901, 4.204, 11.328], [-1.734, 3.003, 11.328], [-14.334, 2.403, 11.328], [-7.167, 1.201, 11.328], [-12.484, 4.805, 11.328], [0.0, 0.0, 11.328], [-5.317, 3.604, 11.328], [-10.635, 7.208, 11.328], [-3.468, 6.006, 11.328], [-11.675, 0.601, 10.045], [-6.126, 7.808, 10.045], [-9.826, 3.003, 10.045], [-15.143, 6.607, 10.045], [-2.659, 1.802, 10.045], [-7.976, 5.406, 10.045], [-0.809, 4.204, 10.045], [-10.635, 7.208, 9.408], [-3.468, 6.006, 9.408], [-7.167, 1.201, 9.408], [-12.484, 4.805, 9.408], [0.0, 0.0, 9.408], [-5.317, 3.604, 9.408], [-14.334, 2.403, 9.408], [-13.184, 7.107, 8.05], [-6.017, 5.906, 8.05], [-9.716, 1.101, 8.05], [-15.033, 4.705, 8.05], [-4.167, 8.308, 8.05], [-7.866, 3.503, 8.05], [-0.699, 2.302, 8.05], [-9.936, 4.906, 8.05], [-2.769, 3.704, 8.05], [-8.086, 7.308, 8.05], [-11.785, 2.503, 8.05], [-17.102, 6.107, 8.05], [-4.618, 1.302, 8.05], [-13.634, 0.101, 8.05], [-11.56, 6.006, 8.132], [-4.393, 4.805, 8.132], [-8.092, 0.0, 8.132], [-13.409, 3.604, 8.132], [-2.543, 7.208, 8.132], [-6.242, 2.403, 8.132], [-15.258, 1.201, 8.132], [-11.675, 0.601, 8.132], [-6.126, 7.808, 8.132], [-9.826, 3.003, 8.132], [-15.143, 6.607, 8.132], [-2.659, 1.802, 8.132], [-7.976, 5.406, 8.132], [-0.809, 4.204, 8.132], [-10.635, 7.208, 7.0], [-3.468, 6.006, 7.0], [-7.167, 1.201, 7.0], [-12.484, 4.805, 7.0], [0.0, 0.0, 7.0], [-5.317, 3.604, 7.0], [-14.334, 2.403, 7.0]]}, "structure_after_dft": {"cell_A": [[-1.618, 8.409, 0.0], [-16.183, 0.0, 0.0], [0.0, 0.0, 28.347]], "symbols": ["Mo", "S", "Se", "Mo", "S", "Se", "Mo", "S", "Se", "Mo", "S", "Se", "Mo", "S", "Se", "Mo", "S", "Se", "Mo", "S", "Se", "Mo", "S", "Se", "Mo", "S", "Se", "Mo", "S", "Se", "Mo", "S", "Se", "Mo", "S", "Se", "Mo", "S", "Se", "Mo", "S", "Se", "Mo", "S", "Se", "O", "O", "O", "O", "O", "O", "O", "O", "O", "O", "O", "O", "O", "O", "O", "O", "O", "O", "O", "O", "O", "Ru", "Ru", "Ru", "Ru", "Ru", "Ru", "Ru", "Ru", "Ru", "Ru", "Ru", "Ru", "Ru", "Ru", "O", "O", "O", "O", "O", "O", "O", "O", "O", "O", "O", "O", "O", "O", "O", "O", "O", "O", "O", "O", "O", "O", "O", "O", "O", "O", "O", "O", "Ru", "Ru", "Ru", "Ru", "Ru", "Ru", "Ru", "Ru", "Ru", "Ru", "Ru", "Ru", "Ru", "Ru", "O", "O", "O", "O", "O", "O", "O", "O", "O", "O", "O", "O", "O", "O", "O", "O", "O", "O", "O", "O", "O", "O", "O", "O", "O", "O", "O", "O", "Ru", "Ru", "Ru", "Ru", "Ru", "Ru", "Ru", "Ru", "Ru", "Ru", "Ru", "Ru", "Ru", "Ru", "O", "O", "O", "O", "O", "O", "O"], "positions_A": [[-12.752, 0.673, 19.571], [-12.725, 2.547, 18.07], [-12.764, 2.539, 21.267], [-14.373, 3.473, 19.559], [-14.382, 5.348, 18.03], [-14.368, 5.343, 21.246], [-15.994, 6.274, 19.57], [-15.989, 8.145, 18.049], [-15.988, 8.143, 21.259], [-9.513, 0.671, 19.576], [-9.511, 2.55, 18.043], [-9.523, 2.53, 21.28], [-11.129, 3.476, 19.597], [-11.101, 5.342, 18.085], [-11.154, 5.348, 21.282], [-12.75, 6.278, 19.554], [-12.75, 8.16, 18.026], [-12.758, 8.14, 21.252], [-6.279, 0.664, 19.643], [-6.275, 2.516, 18.139], [-6.291, 2.541, 21.326], [-7.898, 3.468, 19.602], [-7.896, 5.341, 18.061], [-7.902, 5.333, 21.298], [-9.513, 6.277, 19.614], [-9.484, 8.143, 18.116], [-9.538, 8.144, 21.309], [-3.049, 0.662, 19.607], [-3.063, 2.527, 18.07], [-3.034, 2.53, 21.301], [-4.667, 3.464, 19.632], [-4.674, 5.325, 18.123], [-4.659, 5.342, 21.314], [-6.282, 6.268, 19.612], [-6.29, 8.137, 18.074], [-6.27, 8.132, 21.311], [0.188, 0.668, 19.575], [0.163, 2.543, 18.064], [0.203, 2.539, 21.265], [-1.435, 3.467, 19.594], [-1.442, 5.33, 18.056], [-1.414, 5.34, 21.278], [-3.05, 6.271, 19.607], [-3.07, 8.135, 18.088], [-3.032, 8.146, 21.289], [-14.33, 2.39, 15.879], [-7.164, 1.213, 15.624], [-12.503, 4.786, 15.629], [0.022, 0.014, 15.664], [-5.308, 3.61, 15.861], [-10.659, 7.21, 15.801], [-3.467, 5.999, 15.65], [-0.71, 2.285, 14.583], [-9.747, 1.065, 14.565], [-15.084, 4.665, 14.575], [-4.201, 8.287, 14.581], [-7.893, 3.484, 14.582], [-13.21, 7.069, 14.566], [-6.052, 5.871, 14.578], [-13.596, 0.137, 14.57], [-8.063, 7.338, 14.584], [-11.757, 2.515, 14.587], [-17.066, 6.139, 14.568], [-4.571, 1.342, 14.574], [-9.908, 4.934, 14.575], [-2.757, 3.732, 14.572], [-15.212, 1.252, 14.615], [-8.113, -0.024, 14.601], [-13.453, 3.546, 14.615], [-2.537, 7.215, 14.578], [-6.205, 2.452, 14.611], [-11.551, 6.019, 14.594], [-4.433, 4.764, 14.61], [-0.825, 4.209, 14.447], [-9.823, 2.998, 14.462], [-15.139, 6.606, 14.452], [-2.649, 1.808, 14.451], [-7.98, 5.41, 14.452], [-11.668, 0.59, 14.446], [-6.131, 7.812, 14.462], [-14.334, 2.403, 13.28], [-7.167, 1.201, 13.28], [-12.484, 4.805, 13.28], [0.0, 0.0, 13.28], [-5.317, 3.604, 13.28], [-10.635, 7.208, 13.28], [-3.468, 6.006, 13.28], [-11.675, 0.601, 12.588], [-6.126, 7.808, 12.588], [-9.826, 3.003, 12.588], [-15.143, 6.607, 12.588], [-2.659, 1.802, 12.588], [-7.976, 5.406, 12.588], [-0.809, 4.204, 12.588], [-14.224, 0.5, 11.348], [-8.675, 7.708, 11.348], [-12.374, 2.903, 11.348], [-1.508, 6.506, 11.348], [-5.208, 1.701, 11.348], [-10.525, 5.305, 11.348], [-3.358, 4.104, 11.348], [-12.594, 6.708, 11.348], [-5.427, 5.506, 11.348], [-9.126, 0.701, 11.348], [-14.444, 4.305, 11.348], [-3.578, 7.909, 11.348], [-7.277, 3.104, 11.348], [-16.293, 1.902, 11.348], [-14.218, 7.808, 11.344], [-7.051, 6.607, 11.344], [-10.75, 1.802, 11.344], [-16.068, 5.406, 11.344], [-3.583, 0.601, 11.344], [-8.901, 4.204, 11.344], [-1.734, 3.003, 11.344], [-14.334, 2.403, 11.344], [-7.167, 1.201, 11.344], [-12.484, 4.805, 11.344], [0.0, 0.0, 11.344], [-5.317, 3.604, 11.344], [-10.635, 7.208, 11.344], [-3.468, 6.006, 11.344], [-11.675, 0.601, 10.068], [-6.126, 7.808, 10.068], [-9.826, 3.003, 10.068], [-15.143, 6.607, 10.068], [-2.659, 1.802, 10.068], [-7.976, 5.406, 10.068], [-0.809, 4.204, 10.068], [-10.635, 7.208, 9.455], [-3.468, 6.006, 9.455], [-7.167, 1.201, 9.455], [-12.484, 4.805, 9.455], [0.0, 0.0, 9.455], [-5.317, 3.604, 9.455], [-14.334, 2.403, 9.455], [-13.184, 7.107, 8.087], [-6.017, 5.906, 8.087], [-9.716, 1.101, 8.087], [-15.033, 4.705, 8.087], [-4.167, 8.308, 8.087], [-7.866, 3.503, 8.087], [-0.699, 2.302, 8.087], [-9.936, 4.906, 8.087], [-2.769, 3.704, 8.087], [-8.086, 7.308, 8.087], [-11.785, 2.503, 8.087], [-17.102, 6.107, 8.087], [-4.618, 1.302, 8.087], [-13.634, 0.101, 8.087], [-11.56, 6.006, 8.165], [-4.393, 4.805, 8.165], [-8.092, 0.0, 8.165], [-13.409, 3.604, 8.165], [-2.543, 7.208, 8.165], [-6.242, 2.403, 8.165], [-15.258, 1.201, 8.165], [-11.675, 0.601, 8.165], [-6.126, 7.808, 8.165], [-9.826, 3.003, 8.165], [-15.143, 6.607, 8.165], [-2.659, 1.802, 8.165], [-7.976, 5.406, 8.165], [-0.809, 4.204, 8.165], [-10.635, 7.208, 7.046], [-3.468, 6.006, 7.046], [-7.167, 1.201, 7.046], [-12.484, 4.805, 7.046], [0.0, 0.0, 7.046], [-5.317, 3.604, 7.046], [-14.334, 2.403, 7.046]]}}, {"contact_thickness": "12 planes", "contact_strains": [0.0327, -0.04], "area_A2": 136.09, "weight": 0.5, "values": {"electron_barrier_eV": 0.954, "hole_barrier_eV": 0.994, "work_function_of_slab_underside_eV": 5.465, "vacuum_level_change_on_adding_sheet_eV": -0.82, "rigid_work_of_separation_J_per_m2": 0.421, "spacing_between_outer_planes_A": 2.347}, "largest_force_eV_per_A": 0.039, "structure_from_learned_potential": {"cell_A": [[-1.618, 8.409, 0.0], [-16.183, 0.0, 0.0], [0.0, 0.0, 31.547]], "symbols": ["Mo", "S", "Se", "Mo", "S", "Se", "Mo", "S", "Se", "Mo", "S", "Se", "Mo", "S", "Se", "Mo", "S", "Se", "Mo", "S", "Se", "Mo", "S", "Se", "Mo", "S", "Se", "Mo", "S", "Se", "Mo", "S", "Se", "Mo", "S", "Se", "Mo", "S", "Se", "Mo", "S", "Se", "Mo", "S", "Se", "O", "O", "O", "O", "O", "O", "O", "O", "O", "O", "O", "O", "O", "O", "O", "O", "O", "O", "O", "O", "O", "Ru", "Ru", "Ru", "Ru", "Ru", "Ru", "Ru", "Ru", "Ru", "Ru", "Ru", "Ru", "Ru", "Ru", "O", "O", "O", "O", "O", "O", "O", "O", "O", "O", "O", "O", "O", "O", "O", "O", "O", "O", "O", "O", "O", "O", "O", "O", "O", "O", "O", "O", "Ru", "Ru", "Ru", "Ru", "Ru", "Ru", "Ru", "Ru", "Ru", "Ru", "Ru", "Ru", "Ru", "Ru", "O", "O", "O", "O", "O", "O", "O", "O", "O", "O", "O", "O", "O", "O", "O", "O", "O", "O", "O", "O", "O", "O", "O", "O", "O", "O", "O", "O", "Ru", "Ru", "Ru", "Ru", "Ru", "Ru", "Ru", "Ru", "Ru", "Ru", "Ru", "Ru", "Ru", "Ru", "O", "O", "O", "O", "O", "O", "O", "O", "O", "O", "O", "O", "O", "O", "O", "O", "O", "O", "O", "O", "O", "O", "O", "O", "O", "O", "O", "O", "Ru", "Ru", "Ru", "Ru", "Ru", "Ru", "Ru", "Ru", "Ru", "Ru", "Ru", "Ru", "Ru", "Ru", "O", "O", "O", "O", "O", "O", "O"], "positions_A": [[-12.724, 0.692, 22.802], [-12.706, 2.568, 21.292], [-12.74, 2.559, 24.486], [-14.351, 3.496, 22.792], [-14.35, 5.37, 21.267], [-14.348, 5.361, 24.477], [-15.97, 6.294, 22.801], [-15.966, 8.171, 21.281], [-15.966, 8.166, 24.483], [-9.492, 0.693, 22.818], [-9.478, 2.567, 21.286], [-9.498, 2.552, 24.516], [-11.101, 3.493, 22.826], [-11.078, 5.369, 21.324], [-11.129, 5.363, 24.508], [-12.729, 6.302, 22.798], [-12.718, 8.176, 21.266], [-12.735, 8.163, 24.488], [-6.245, 0.68, 22.87], [-6.248, 2.544, 21.362], [-6.26, 2.559, 24.542], [-7.877, 3.492, 22.843], [-7.868, 5.36, 21.306], [-7.874, 5.354, 24.542], [-9.481, 6.291, 22.855], [-9.465, 8.16, 21.35], [-9.508, 8.166, 24.53], [-3.029, 0.689, 22.844], [-3.032, 2.545, 21.301], [-3.003, 2.554, 24.53], [-4.63, 3.481, 22.863], [-4.653, 5.347, 21.352], [-4.63, 5.364, 24.534], [-6.262, 6.295, 22.854], [-6.259, 8.157, 21.312], [-6.245, 8.159, 24.548], [0.209, 0.693, 22.808], [0.194, 2.562, 21.286], [0.223, 2.562, 24.486], [-1.411, 3.488, 22.82], [-1.416, 5.353, 21.286], [-1.391, 5.359, 24.501], [-3.021, 6.293, 22.836], [-3.051, 8.162, 21.318], [-3.01, 8.169, 24.509], [-14.332, 2.394, 18.913], [-7.183, 1.212, 18.91], [-12.494, 4.8, 18.914], [0.011, -0.006, 18.908], [-5.322, 3.615, 18.905], [-10.652, 7.21, 18.913], [-3.46, 6.009, 18.904], [-0.745, 2.278, 17.804], [-9.762, 1.07, 17.785], [-15.081, 4.673, 17.8], [-4.212, 8.289, 17.801], [-7.911, 3.479, 17.786], [-13.231, 7.072, 17.79], [-6.061, 5.886, 17.793], [-13.595, 0.122, 17.797], [-8.051, 7.338, 17.8], [-11.745, 2.523, 17.802], [-17.064, 6.135, 17.79], [-4.584, 1.335, 17.794], [-9.897, 4.929, 17.803], [-2.733, 3.738, 17.787], [-15.261, 1.201, 17.791], [-8.1, 0.001, 17.785], [-13.413, 3.601, 17.792], [-2.546, 7.212, 17.785], [-6.25, 2.407, 17.783], [-11.566, 6.004, 17.788], [-4.398, 4.811, 17.781], [-0.816, 4.207, 17.646], [-9.827, 2.998, 17.65], [-15.147, 6.602, 17.644], [-2.666, 1.809, 17.651], [-7.979, 5.408, 17.653], [-11.677, 0.593, 17.649], [-6.132, 7.815, 17.652], [-14.334, 2.403, 16.474], [-7.167, 1.201, 16.474], [-12.484, 4.805, 16.474], [0.0, 0.0, 16.474], [-5.317, 3.604, 16.474], [-10.635, 7.208, 16.474], [-3.468, 6.006, 16.474], [-11.675, 0.601, 15.782], [-6.126, 7.808, 15.782], [-9.826, 3.003, 15.782], [-15.143, 6.607, 15.782], [-2.659, 1.802, 15.782], [-7.976, 5.406, 15.782], [-0.809, 4.204, 15.782], [-14.224, 0.5, 14.525], [-8.675, 7.708, 14.525], [-12.374, 2.903, 14.525], [-1.508, 6.506, 14.525], [-5.208, 1.701, 14.525], [-10.525, 5.305, 14.525], [-3.358, 4.104, 14.525], [-12.594, 6.708, 14.525], [-5.427, 5.506, 14.525], [-9.126, 0.701, 14.525], [-14.444, 4.305, 14.525], [-3.578, 7.909, 14.525], [-7.277, 3.104, 14.525], [-16.293, 1.902, 14.525], [-14.218, 7.808, 14.531], [-7.051, 6.607, 14.531], [-10.75, 1.802, 14.531], [-16.068, 5.406, 14.531], [-3.583, 0.601, 14.531], [-8.901, 4.204, 14.531], [-1.734, 3.003, 14.531], [-14.334, 2.403, 14.531], [-7.167, 1.201, 14.531], [-12.484, 4.805, 14.531], [0.0, 0.0, 14.531], [-5.317, 3.604, 14.531], [-10.635, 7.208, 14.531], [-3.468, 6.006, 14.531], [-11.675, 0.601, 13.276], [-6.126, 7.808, 13.276], [-9.826, 3.003, 13.276], [-15.143, 6.607, 13.276], [-2.659, 1.802, 13.276], [-7.976, 5.406, 13.276], [-0.809, 4.204, 13.276], [-10.635, 7.208, 12.581], [-3.468, 6.006, 12.581], [-7.167, 1.201, 12.581], [-12.484, 4.805, 12.581], [0.0, 0.0, 12.581], [-5.317, 3.604, 12.581], [-14.334, 2.403, 12.581], [-13.184, 7.107, 11.332], [-6.017, 5.906, 11.332], [-9.716, 1.101, 11.332], [-15.033, 4.705, 11.332], [-4.167, 8.308, 11.332], [-7.866, 3.503, 11.332], [-0.699, 2.302, 11.332], [-9.936, 4.906, 11.332], [-2.769, 3.704, 11.332], [-8.086, 7.308, 11.332], [-11.785, 2.503, 11.332], [-17.102, 6.107, 11.332], [-4.618, 1.302, 11.332], [-13.634, 0.101, 11.332], [-11.56, 6.006, 11.325], [-4.393, 4.805, 11.325], [-8.092, 0.0, 11.325], [-13.409, 3.604, 11.325], [-2.543, 7.208, 11.325], [-6.242, 2.403, 11.325], [-15.258, 1.201, 11.325], [-11.675, 0.601, 11.325], [-6.126, 7.808, 11.325], [-9.826, 3.003, 11.325], [-15.143, 6.607, 11.325], [-2.659, 1.802, 11.325], [-7.976, 5.406, 11.325], [-0.809, 4.204, 11.325], [-10.635, 7.208, 10.049], [-3.468, 6.006, 10.049], [-7.167, 1.201, 10.049], [-12.484, 4.805, 10.049], [0.0, 0.0, 10.049], [-5.317, 3.604, 10.049], [-14.334, 2.403, 10.049], [-7.976, 5.406, 9.407], [-0.809, 4.204, 9.407], [-6.126, 7.808, 9.407], [-9.826, 3.003, 9.407], [-15.143, 6.607, 9.407], [-2.659, 1.802, 9.407], [-11.675, 0.601, 9.407], [-10.525, 5.305, 8.051], [-3.358, 4.104, 8.051], [-8.675, 7.708, 8.051], [-12.374, 2.903, 8.051], [-1.508, 6.506, 8.051], [-5.208, 1.701, 8.051], [-14.224, 0.5, 8.051], [-7.277, 3.104, 8.051], [-16.293, 1.902, 8.051], [-5.427, 5.506, 8.051], [-9.126, 0.701, 8.051], [-14.444, 4.305, 8.051], [-3.578, 7.909, 8.051], [-12.594, 6.708, 8.051], [-8.901, 4.204, 8.133], [-1.734, 3.003, 8.133], [-7.051, 6.607, 8.133], [-10.75, 1.802, 8.133], [-16.068, 5.406, 8.133], [-3.583, 0.601, 8.133], [-14.218, 7.808, 8.133], [-10.635, 7.208, 8.133], [-3.468, 6.006, 8.133], [-7.167, 1.201, 8.133], [-12.484, 4.805, 8.133], [0.0, 0.0, 8.133], [-5.317, 3.604, 8.133], [-14.334, 2.403, 8.133], [-7.976, 5.406, 7.0], [-0.809, 4.204, 7.0], [-6.126, 7.808, 7.0], [-9.826, 3.003, 7.0], [-15.143, 6.607, 7.0], [-2.659, 1.802, 7.0], [-11.675, 0.601, 7.0]]}, "structure_after_dft": {"cell_A": [[-1.618, 8.409, 0.0], [-16.183, 0.0, 0.0], [0.0, 0.0, 31.547]], "symbols": ["Mo", "S", "Se", "Mo", "S", "Se", "Mo", "S", "Se", "Mo", "S", "Se", "Mo", "S", "Se", "Mo", "S", "Se", "Mo", "S", "Se", "Mo", "S", "Se", "Mo", "S", "Se", "Mo", "S", "Se", "Mo", "S", "Se", "Mo", "S", "Se", "Mo", "S", "Se", "Mo", "S", "Se", "Mo", "S", "Se", "O", "O", "O", "O", "O", "O", "O", "O", "O", "O", "O", "O", "O", "O", "O", "O", "O", "O", "O", "O", "O", "Ru", "Ru", "Ru", "Ru", "Ru", "Ru", "Ru", "Ru", "Ru", "Ru", "Ru", "Ru", "Ru", "Ru", "O", "O", "O", "O", "O", "O", "O", "O", "O", "O", "O", "O", "O", "O", "O", "O", "O", "O", "O", "O", "O", "O", "O", "O", "O", "O", "O", "O", "Ru", "Ru", "Ru", "Ru", "Ru", "Ru", "Ru", "Ru", "Ru", "Ru", "Ru", "Ru", "Ru", "Ru", "O", "O", "O", "O", "O", "O", "O", "O", "O", "O", "O", "O", "O", "O", "O", "O", "O", "O", "O", "O", "O", "O", "O", "O", "O", "O", "O", "O", "Ru", "Ru", "Ru", "Ru", "Ru", "Ru", "Ru", "Ru", "Ru", "Ru", "Ru", "Ru", "Ru", "Ru", "O", "O", "O", "O", "O", "O", "O", "O", "O", "O", "O", "O", "O", "O", "O", "O", "O", "O", "O", "O", "O", "O", "O", "O", "O", "O", "O", "O", "Ru", "Ru", "Ru", "Ru", "Ru", "Ru", "Ru", "Ru", "Ru", "Ru", "Ru", "Ru", "Ru", "Ru", "O", "O", "O", "O", "O", "O", "O"], "positions_A": [[-12.743, 0.686, 22.742], [-12.72, 2.557, 21.233], [-12.754, 2.553, 24.435], [-14.361, 3.487, 22.726], [-14.37, 5.366, 21.202], [-14.358, 5.355, 24.417], [-15.984, 6.288, 22.742], [-15.979, 8.157, 21.221], [-15.978, 8.157, 24.431], [-9.501, 0.684, 22.745], [-9.5, 2.563, 21.212], [-9.513, 2.545, 24.444], [-11.121, 3.49, 22.762], [-11.089, 5.358, 21.258], [-11.144, 5.358, 24.455], [-12.739, 6.292, 22.727], [-12.74, 8.172, 21.197], [-12.747, 8.155, 24.422], [-6.27, 0.68, 22.806], [-6.26, 2.537, 21.301], [-6.28, 2.554, 24.492], [-7.886, 3.482, 22.769], [-7.888, 5.357, 21.232], [-7.89, 5.345, 24.468], [-9.504, 6.29, 22.789], [-9.476, 8.152, 21.286], [-9.526, 8.161, 24.479], [-3.038, 0.675, 22.779], [-3.051, 2.539, 21.239], [-3.021, 2.545, 24.468], [-4.656, 3.48, 22.802], [-4.666, 5.338, 21.292], [-4.649, 5.356, 24.485], [-6.272, 6.282, 22.783], [-6.28, 8.151, 21.243], [-6.264, 8.148, 24.478], [0.198, 0.681, 22.746], [0.179, 2.554, 21.226], [0.214, 2.553, 24.433], [-1.421, 3.48, 22.76], [-1.431, 5.346, 21.226], [-1.404, 5.351, 24.447], [-3.04, 6.284, 22.777], [-3.062, 8.149, 21.262], [-3.022, 8.159, 24.461], [-14.32, 2.387, 18.909], [-7.171, 1.204, 18.883], [-12.487, 4.791, 18.902], [0.027, -0.009, 18.9], [-5.306, 3.608, 18.89], [-10.645, 7.202, 18.9], [-3.444, 6.006, 18.885], [-0.735, 2.275, 17.776], [-9.754, 1.066, 17.766], [-15.071, 4.67, 17.769], [-4.202, 8.287, 17.78], [-7.903, 3.476, 17.772], [-13.222, 7.07, 17.766], [-6.053, 5.883, 17.778], [-13.602, 0.13, 17.762], [-8.058, 7.341, 17.773], [-11.754, 2.529, 17.769], [-17.068, 6.142, 17.758], [-4.588, 1.34, 17.767], [-9.907, 4.934, 17.775], [-2.737, 3.743, 17.761], [-15.26, 1.208, 17.785], [-8.105, -0.002, 17.784], [-13.42, 3.6, 17.786], [-2.539, 7.222, 17.782], [-6.246, 2.412, 17.783], [-11.573, 6.002, 17.787], [-4.392, 4.817, 17.783], [-0.816, 4.21, 17.641], [-9.827, 3.001, 17.648], [-15.146, 6.606, 17.64], [-2.666, 1.812, 17.645], [-7.98, 5.409, 17.65], [-11.676, 0.596, 17.643], [-6.133, 7.817, 17.649], [-14.334, 2.403, 16.463], [-7.167, 1.201, 16.463], [-12.484, 4.805, 16.463], [0.0, 0.0, 16.463], [-5.317, 3.604, 16.463], [-10.635, 7.208, 16.463], [-3.468, 6.006, 16.463], [-11.675, 0.601, 15.785], [-6.126, 7.808, 15.785], [-9.826, 3.003, 15.785], [-15.143, 6.607, 15.785], [-2.659, 1.802, 15.785], [-7.976, 5.406, 15.785], [-0.809, 4.204, 15.785], [-14.224, 0.5, 14.535], [-8.675, 7.708, 14.535], [-12.374, 2.903, 14.535], [-1.508, 6.506, 14.535], [-5.208, 1.701, 14.535], [-10.525, 5.305, 14.535], [-3.358, 4.104, 14.535], [-12.594, 6.708, 14.535], [-5.427, 5.506, 14.535], [-9.126, 0.701, 14.535], [-14.444, 4.305, 14.535], [-3.578, 7.909, 14.535], [-7.277, 3.104, 14.535], [-16.293, 1.902, 14.535], [-14.218, 7.808, 14.54], [-7.051, 6.607, 14.54], [-10.75, 1.802, 14.54], [-16.068, 5.406, 14.54], [-3.583, 0.601, 14.54], [-8.901, 4.204, 14.54], [-1.734, 3.003, 14.54], [-14.334, 2.403, 14.54], [-7.167, 1.201, 14.54], [-12.484, 4.805, 14.54], [0.0, 0.0, 14.54], [-5.317, 3.604, 14.54], [-10.635, 7.208, 14.54], [-3.468, 6.006, 14.54], [-11.675, 0.601, 13.287], [-6.126, 7.808, 13.287], [-9.826, 3.003, 13.287], [-15.143, 6.607, 13.287], [-2.659, 1.802, 13.287], [-7.976, 5.406, 13.287], [-0.809, 4.204, 13.287], [-10.635, 7.208, 12.601], [-3.468, 6.006, 12.601], [-7.167, 1.201, 12.601], [-12.484, 4.805, 12.601], [0.0, 0.0, 12.601], [-5.317, 3.604, 12.601], [-14.334, 2.403, 12.601], [-13.184, 7.107, 11.352], [-6.017, 5.906, 11.352], [-9.716, 1.101, 11.352], [-15.033, 4.705, 11.352], [-4.167, 8.308, 11.352], [-7.866, 3.503, 11.352], [-0.699, 2.302, 11.352], [-9.936, 4.906, 11.352], [-2.769, 3.704, 11.352], [-8.086, 7.308, 11.352], [-11.785, 2.503, 11.352], [-17.102, 6.107, 11.352], [-4.618, 1.302, 11.352], [-13.634, 0.101, 11.352], [-11.56, 6.006, 11.346], [-4.393, 4.805, 11.346], [-8.092, 0.0, 11.346], [-13.409, 3.604, 11.346], [-2.543, 7.208, 11.346], [-6.242, 2.403, 11.346], [-15.258, 1.201, 11.346], [-11.675, 0.601, 11.346], [-6.126, 7.808, 11.346], [-9.826, 3.003, 11.346], [-15.143, 6.607, 11.346], [-2.659, 1.802, 11.346], [-7.976, 5.406, 11.346], [-0.809, 4.204, 11.346], [-10.635, 7.208, 10.07], [-3.468, 6.006, 10.07], [-7.167, 1.201, 10.07], [-12.484, 4.805, 10.07], [0.0, 0.0, 10.07], [-5.317, 3.604, 10.07], [-14.334, 2.403, 10.07], [-7.976, 5.406, 9.454], [-0.809, 4.204, 9.454], [-6.126, 7.808, 9.454], [-9.826, 3.003, 9.454], [-15.143, 6.607, 9.454], [-2.659, 1.802, 9.454], [-11.675, 0.601, 9.454], [-10.525, 5.305, 8.087], [-3.358, 4.104, 8.087], [-8.675, 7.708, 8.087], [-12.374, 2.903, 8.087], [-1.508, 6.506, 8.087], [-5.208, 1.701, 8.087], [-14.224, 0.5, 8.087], [-7.277, 3.104, 8.087], [-16.293, 1.902, 8.087], [-5.427, 5.506, 8.087], [-9.126, 0.701, 8.087], [-14.444, 4.305, 8.087], [-3.578, 7.909, 8.087], [-12.594, 6.708, 8.087], [-8.901, 4.204, 8.17], [-1.734, 3.003, 8.17], [-7.051, 6.607, 8.17], [-10.75, 1.802, 8.17], [-16.068, 5.406, 8.17], [-3.583, 0.601, 8.17], [-14.218, 7.808, 8.17], [-10.635, 7.208, 8.17], [-3.468, 6.006, 8.17], [-7.167, 1.201, 8.17], [-12.484, 4.805, 8.17], [0.0, 0.0, 8.17], [-5.317, 3.604, 8.17], [-14.334, 2.403, 8.17], [-7.976, 5.406, 7.05], [-0.809, 4.204, 7.05], [-6.126, 7.808, 7.05], [-9.826, 3.003, 7.05], [-15.143, 6.607, 7.05], [-2.659, 1.802, 7.05], [-11.675, 0.601, 7.05]]}}], "notes_on_the_results": {"notes": ["the sheet is polar, so its ionisation energy and affinity are those of the side that faces the contact; on the free sheet's far side the vacuum level differs from that side's by −0.74 eV, in r²SCAN"]}, "run_times": ["starting structure from the learned potential PET-MAD, 2 runs (171 to 213 atoms): 168 to 200 s each on 16 vCPUs (AMD EPYC).", "r²SCAN+rVV10 relaxation in our DFT code, 2 runs (171 to 213 atoms): 2,045 to 2,617 s each on 60 vCPUs (AMD EPYC).", "r²SCAN+rVV10 single point in our DFT code, 2 runs (171 to 213 atoms): 388 to 550 s each on 60 vCPUs (AMD EPYC).", "r²SCAN+rVV10 single points on the whole and its two parts in our DFT code, 2 runs (171 to 213 atoms): 380 to 395 s each on 60 vCPUs (AMD EPYC)."]}